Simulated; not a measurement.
{"formula": "C22H20CdN6O10", "space_group": "P-1", "property": "refractive index and optical absorption", "method": {"name": "r²SCAN+rVV10 by independent particles, moved to HSE06's gap, without excitons, local fields, phonons or spin–orbit coupling", "program": "dft", "known_error": "In our tests on three crystals of molecules or rare-gas atoms the refractive index was 6 to 9% too high, partly because their relaxed cells are denser than the measured ones."}, "notes": ["Local fields, which are strong in a molecule or a molecular ion, would lower the index most along its bonds, and can halve the birefringence, though they hardly changed a carbonate's.", "The onsets rest on HSE06's gap, which is too narrow in such crystals, and leave out excitons, which lower a real edge and so take back much of that error, or reverse it. In our two tests, that gap lay 0.3 and 0.4 eV above the measured edge of absorption.", "Coordinates of k are in the reciprocal axes of the conventional cell.", "The remaining notes are on the crystal's structure and ground state.", "In a crystal of molecules, the gap in r²SCAN+rVV10 was typically 35 to 45% narrower than by G₀W₀ in our tests."], "values": {"refractive_index_at_long_wavelengths": 1.83, "electronic_permittivity": 3.34, "refractive_index_at_589_nm": 1.91, "refractive_index_at_589_nm_by_polarisation": {"at 48° from a": 1.52, "at 36° from b": 1.94, "at 43° from a": 2.21}, "birefringence_at_long_wavelengths": 0.563, "birefringence_at_589_nm": 0.695, "abbe_number": 11, "onset_of_direct_absorption_at_1_per_μm_eV": 3.31, "onset_above_band_gap_eV": 0.04, "onset_of_direct_absorption_at_10_per_μm_eV": 3.32, "direct_absorption_at_589_nm_per_μm": 0, "efficiency_of_an_ideal_solar_cell_0.5_μm_thick_by_direct_absorption_percent": 2.2}, "structure": {"cell": {"a": 4.775, "b": 7.007, "c": 17.222, "alpha": 94.46, "beta": 90.73, "gamma": 104.43}, "sites": [["Cd", "1a", 0, 0, 0], ["C", "2i", 0.0174, 0.6616, 0.6048], ["C", "2i", 0.036, 0.6135, 0.9017], ["C", "2i", 0.0692, 0.968, 0.6692], ["C", "2i", 0.1202, 0.9829, 0.3823], ["C", "2i", 0.1734, 0.3013, 0.4497], ["C", "2i", 0.1686, 0.3035, 0.1419], ["C", "2i", 0.2488, 0.1201, 0.444], ["C", "2i", 0.3371, 0.3749, 0.2093], ["C", "2i", 0.3833, 0.5557, 0.2622], ["C", "2i", 0.4037, 0.0879, 0.1668], ["C", "2i", 0.4496, 0.0817, 0.5012], ["O", "2i", 0.0771, 0.4494, 0.8753], ["O", "2i", 0.1595, 0.7124, 0.9623], ["O", "2i", 0.2365, 0.6845, 0.2453], ["O", "2i", 0.3724, 0.2211, 0.9404], ["O", "2i", 0.4508, 0.4163, 0.6812], ["N", "2i", 0.1375, 0.7935, 0.6637], ["N", "2i", 0.214, 0.1237, 0.1168], ["N", "2i", 0.4819, 0.2354, 0.2232], ["H", "2i", 0.0773, 0.5218, 0.6032], ["H", "2i", 0.1048, 0.634, 0.1965], ["H", "2i", 0.1722, 0.0736, 0.7168], ["H", "2i", 0.166, 0.8394, 0.3732], ["H", "2i", 0.2656, 0.4126, 0.4965], ["H", "2i", 0.2889, 0.3257, 0.9224], ["H", "2i", 0.3684, 0.7603, 0.7289], ["H", "2i", 0.4884, 0.9587, 0.1618], ["H", "2i", 0.4845, 0.8043, 0.4509], ["H", "2i", 0.4622, 0.7195, 0.0239]], "relaxed_in": "r²SCAN+rVV10", "starting_structure": "a measured one from the Crystallography Open Database"}, "ground_state": {"method": "r²SCAN+rVV10", "program": "dft", "energy_above_hull_meV_per_atom": 179, "magnetic_order": "none"}, "notes_on_the_results": {"notes": ["Every transition is moved up by 0.67 eV, which makes the least direct gap 3.31 eV, as in HSE06. The band gap in HSE06 is 3.27 eV, and without phonons nothing is absorbed between the two.", "The transition across r²SCAN+rVV10's least direct gap, at the zone-boundary point k = (0.5, −0.5, 0), is allowed: its Kane energy 2|p|²/m is 2.39 eV, as a mean over polarisations.", "Some polarisation reaches 1 per μm at 3.31 eV, and at 4.04 eV all of them do, a spread of 0.73 eV. The first polarisation lies at 32° from a and the last at 54° from a, 70° apart.", "Up to 10 eV, the mean ε₂, smoothed by 0.1 eV, has 6 peaks, of which the lowest in energy and the most prominent are 2.6 at 3.5 eV, 2.7 at 3.8 eV, 2.4 at 4.5 eV and 3.9 at 6.1 eV.", "The remaining notes are on the crystal's structure and ground state.", "Its volume ends 7% smaller than in the measured structure from which it began. The calculation leaves out thermal and zero-point expansion."]}, "run_times": {"this_property": ["HSE06 single point with band energies (59 atoms, 18 k-points, bands at 7 k-points): 66 s on 32 vCPUs (Intel Xeon).", "r²SCAN+rVV10 single point with independent-particle optics (59 atoms, 36 k-points, 247 bands, k·p interpolation between the k-points): 27 s on 16 vCPUs (AMD EPYC).", "r²SCAN+rVV10 single point with independent-particle optics (59 atoms, 36 k-points, 1 k-point for the optics, 82 empty bands): 44 s on 16 vCPUs (Intel Xeon).", "Together these used 54 vCPU-minutes."]}}